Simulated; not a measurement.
{"formula": "Cs3Rb2NpS6", "space_group": "C2/m", "property": "refractive index and optical absorption", "method": {"name": "r²SCAN with spin–orbit coupling, by independent particles, with the shift that would give HSE06's gap without the coupling, and without excitons, local fields or phonons", "program": "dft", "known_error": "In our tests it missed 15 measured gaps of compounds of Tl, Pb or Bi by 0.4 eV on average, mostly too low, and eight refractive indices were 4% too high."}, "notes": ["Each transition is smeared by 0.1 eV, which limits how well an onset is placed.", "The remaining notes are on the crystal's structure and ground state.", "With spin–orbit coupling a gap in r²SCAN+rVV10 is usually too narrow, so it needn't be nearer the real one than the gap without."], "caution": "Some of these results are doubtful; see the notes after them.", "structure": {"cell": {"a": 7.962, "b": 13.475, "c": 7.959, "beta": 108.64}, "sites": [["Cs", "2a", 0, 0, 0], ["Cs", "4g", 0, 0.3161, 0], ["Rb", "4h", 0, 0.1629, 0.5], ["Np", "2d", 0, 0.5, 0.5], ["S", "4i", 0.3121, 0, 0.7009], ["S", "8j", 0.1937, 0.3684, 0.6893]], "relaxed_in": "r²SCAN+rVV10", "starting_structure": "a calculated one from the Alexandria database"}, "values": {"refractive_index_at_long_wavelengths": 2.16, "electronic_permittivity": 4.67, "refractive_index_at_589_nm": 2.24, "refractive_index_at_589_nm_by_polarisation": {"at 25° from a": 2.21, "along b": 2.22, "at 44° from c": 2.29}, "birefringence_at_long_wavelengths": 0.059, "birefringence_at_589_nm": 0.072, "abbe_number": null, "onset_of_direct_absorption_at_1_per_μm_eV": 1.73, "onset_above_band_gap_eV": 0.01, "onset_of_direct_absorption_at_10_per_μm_eV": 2.41, "direct_absorption_at_589_nm_per_μm": 0.76, "efficiency_of_an_ideal_solar_cell_0.5_μm_thick_by_direct_absorption_percent": 24.5}, "ground_state": {"method": "r²SCAN+rVV10", "program": "dft", "energy_above_hull_meV_per_atom": 123, "magnetic_order": "none"}, "notes_on_the_results": {"notes": ["Every transition is moved up by 1.25 eV, which without the coupling would make the least direct gap 1.88 eV, as in HSE06. The coupling narrows r²SCAN's least direct gap by 0.15 eV, to 0.47 eV, which the shift makes 1.73 eV. It narrows r²SCAN's band gap by 0.16 eV, and the same change turns the 1.88 eV in HSE06 into 1.72 eV.", "The absorption at 589 nm is rough: near that height above the edge, a sum on this k-mesh without the coupling can give over three times the converged absorption. The absorption that is given below without the coupling is the converged one.", "Up to 9 eV, the mean ε₂, smoothed by 0.1 eV, has 6 peaks, of which the lowest in energy and the most prominent are 1.7 at 1.8 eV, 4.0 at 2.6 eV, 4.8 at 4.7 eV and 6.9 at 5.6 eV.", "Light of 589 nm lies above the direct gap, so the index there is the real part of a complex one, which we haven't tested and which can change fast with the wavelength. The mean index rises by 0.3375 from 656 to 486 nm, for an Abbe number of 3.7, which doesn't count, since the crystal absorbs at or near those wavelengths.", "Sunlight (AM1.5G) offers 22.0 mA/cm² above the band gap of 1.72 eV, of which a film 500 nm thick on a mirror, with no reflection at its front, absorbs 18.9. With only the radiative loss of a perfect absorber with that gap, a film's efficiency would be 24.5%. That is as uncertain as the absorption near the edge.", "Without the coupling, by the same functional and shift, absorption would reach 1 per μm at 2.22 eV, which is 0.34 eV above its band gap of 1.88 eV; at 589 nm the absorption would be 0.13 per μm and the index 2.60; a film's efficiency would be 16.6%.", "With an empty 5f shell, the real absorption can begin far under HSE06's gap. UO₃'s begins about 1 eV under it (Wei et al., Chem. Sci. 16, 6744, 2025), and uranyl salts absorb from 2.5 eV (Skrodzki et al., Sci. Rep. 8, 11629, 2018), though our HSE06 gives UO₂F₂ a gap of 5.0 eV. The shift exceeds the unshifted direct gap with the coupling, so the strength of the absorption near the edge is uncertain. r²SCAN misplaces the f levels of Np, so the transitions from or to them are unreliable.", "HSE06's own gap with the coupling is 1.51 eV, where this spectrum takes 1.72.", "The remaining notes are on the crystal's structure and ground state.", "At its size, the gap in r²SCAN+rVV10 is typically 20 to 40% too narrow, by our tests, and can be under half the real one."]}, "run_times": {"this_property": ["r²SCAN single point, 2 runs (12 atoms): 28 s (3×3×3 k-mesh) and 65 s (96 k-points) on 4 vCPUs (Intel Xeon).", "r²SCAN single point with band energies, 2 runs (12 atoms, 63 k-points): 19 s (bands at 40 k-points) and 26 s (bands at 115 k-points) on 16 vCPUs (Intel Xeon).", "HSE06 single point with band energies (12 atoms, 36 k-points, bands at 5 k-points): 4.0 min on 16 vCPUs (Intel Xeon).", "r²SCAN+SOC single point with band energies (12 atoms, 36 k-points, with a search for the band edges over many further k-points): 11 min on 16 vCPUs (Intel Xeon).", "r²SCAN+SOC ground state and band symmetries (12 atoms, 4×4×4 k-mesh): 2.2 min on 16 vCPUs (Intel Xeon).", "r²SCAN+SOC single point with independent-particle optics (12 atoms, 84 k-points, 672-point k-mesh for the optics, 164 empty bands): 52 min on 16 vCPUs (Intel Xeon).", "r²SCAN single point with independent-particle optics (12 atoms, 84 k-points, 672-point k-mesh for the optics, 82 empty bands): 3.8 min on 16 vCPUs (Intel Xeon).", "r²SCAN single point with independent-particle optics (12 atoms, 84 k-points, 82 empty bands, k·p interpolation between the k-points): 22 min on 4 vCPUs (Intel Xeon).", "Together these used 21 vCPU-hours."]}}